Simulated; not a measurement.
{"formula": "Lu2CoB6", "space_group": "Pbam", "property": "magnetic ground state among collinear orders", "method": {"name": "r²SCAN", "program": "dft", "known_error": "On metals of V to Ni other than oxides and halides in our tests, it told rightly whether a magnet has a net moment or is an antiferromagnet in 82 of 96, made strong magnets' net moments 14% too large on average, and gave moments to 13 of 22 that have no magnetic order. Its competing phases and elements may have used any of our builds. Put on one zero, their energies agreed within 0.13 meV per atom in nine of ten, but about one magnetic run in fifty ended in another state."}, "notes": ["The moments are spins alone, and a site's is that within a sphere whose radius is about 0.4 of its atom's shortest bond.", "The polarisation is averaged over about 0.1 eV.", "Moments that are too large can reverse the polarisation's sign, as they do in iron.", "In our tests r²SCAN made most magnetic metals' net moments too large, a few by over half. A weak moment can be several times too large, and even a large one may not be real."], "caution": "Some of these results are doubtful; see the notes after them.", "values": {"magnetic_order": "ferromagnetic", "kind_of_order_is_decided_in_this_method": true, "net_moment_μB_per_formula_unit": 1.25, "magnetisation_T": 0.16, "site_moments_μB": {"Co": 1.17}, "spin_polarisation_at_fermi_level_percent": 61, "list_of_orders": [{"order": "parallel spins", "energy_meV_per_magnetic_atom": 0}, {"order": "spins opposed in none of the Co–Co pairs at 3.48 Å, half at 4.75 Å and none at 4.78 Å", "energy_meV_per_magnetic_atom": 12.1}, {"order": "spins opposed in none of the Co–Co pairs at 3.48 Å, none at 4.75 Å and all at 4.78 Å", "energy_meV_per_magnetic_atom": 12.6}, {"order": "spins opposed in all of the Co–Co pairs at 3.48 Å, all at 4.75 Å and all at 4.78 Å", "energy_meV_per_magnetic_atom": 28}]}, "structure": {"cell": {"a": 8.957, "b": 11.308, "c": 3.481}, "sites": [["Lu", "4g", 0.0566, 0.1299, 0], ["Lu", "4g", 0.1757, 0.415, 0], ["Co", "4g", 0.14, 0.6798, 0], ["B", "4h", 0.0154, 0.2888, 0.5], ["B", "4h", 0.0531, 0.5662, 0.5], ["B", "4h", 0.1058, 0.9714, 0.5], ["B", "4h", 0.1338, 0.8162, 0.5], ["B", "4h", 0.2066, 0.2369, 0.5], ["B", "4h", 0.2524, 0.0818, 0.5]], "relaxed_in": "r²SCAN", "starting_structure": "a measured one from the Crystallography Open Database"}, "ground_state": {"method": "r²SCAN", "program": "dft", "energy_above_hull_meV_per_atom": 0}, "notes_on_the_results": {"notes": ["By their coarse meshes of k-points, the list's energies can be several meV off.", "This is the lowest state found from 14 collinear starts. The list's distances and energies, per Co, are from rougher runs with fewer k-points, on the structure relaxed from parallel spins. With the two compared states relaxed and with the full k-points, the best other state lies 10.7 meV per Co higher. The list leaves out further states, from +35 up."]}}